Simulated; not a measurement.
{"formula": "Cs2AgInCl6", "space_group": "Fm-3m", "property": "relaxed structure and ground state", "method": {"name": "r²SCAN0", "program": "dft", "in_general": "The crystal is relaxed with density functional theory in a plane-wave PAW code, using r²SCAN0, a hybrid of r²SCAN with a quarter of exact exchange, with spin. DFT starts from a learned potential's guess (PET-MAD or PET-OMat) where that lies near the starting structure, and from the starting structure too where the guess goes far. A few collinear magnetic orders are tried wherever a moment survives, and the relaxation keeps the starting symmetry unless such an order lowers it. All this is at 0 K, for perfectly ordered crystals, without zero-point energy, spin–orbit coupling, a Hubbard U or long-range dispersion forces. Here r²SCAN relaxes each crystal first and searches its magnetic orders. r²SCAN0 then relaxes it again on a coarser k-mesh, and its energy is corrected to the usual mesh by the change that r²SCAN shows between the two. In HSE06, where we tested it, that leaves an error of about 2 meV per atom in an insulator, and up to 20 in a metal. Where both functionals give a crystal no moments and a gap of over 0.15 eV, and r²SCAN shows that the coarser mesh displaces its structure, that is corrected in the same way."}, "values": {"volume_Å3_per_atom": 28.95, "density_g_per_cm3": 4.02, "formation_energy_eV_per_atom": -1.729, "band_gap_eV": 3.67, "least_direct_gap_eV": 3.67, "magnetic_order": "none"}, "structure": {"cell": {"a": 10.501}, "sites": [["Cs", "8c", 0.25, 0.25, 0.25], ["Ag", "4a", 0, 0, 0], ["In", "4b", 0.5, 0.5, 0.5], ["Cl", "24e", 0.2602, 0, 0]], "relaxed_in": "r²SCAN0", "starting_structure": "a measured one from the Crystallography Open Database", "before_relaxation": {"space_group": "Fm-3m", "cell": {"a": 10.469}, "sites": [["Cs", "8c", 0.25, 0.25, 0.25], ["Ag", "4a", 0, 0, 0], ["In", "4b", 0.5, 0.5, 0.5], ["Cl", "24e", 0.2602, 0, 0]]}}, "measured": ["Measured at 213 K: a = 10.469 Å (Tran et al., Materials Horizons, 2017; COD 1546186). The relaxed volume is 0.9% larger. In the measured cell, the relaxed fractional coordinates put every atom within 0.01 Å of its measured place."], "notes_on_the_results": {"notes": ["Relaxed Cs₂AgInCl₆: space group Fm-3m, 10 atoms in the primitive cell, 28.95 Å³ per atom, 4.02 g/cm³", "Neighbours: Cs has 12 Cl at 3.71 Å [CsCl₁₂ cuboctahedron]. Ag has 6 Cl at 2.73 Å [AgCl₆ octahedron]. In has 6 Cl at 2.52 Å [InCl₆ octahedron]. Cl has 1 In at 2.52 Å, 1 Ag at 2.73 Å (In–Cl–Ag 180°) and 4 Cs at 3.71 Å.", "Formation energy: −1.729 eV per atom, from bcc Cs (space group Im-3m), fcc Ag (space group Fm-3m), tetragonal In (space group I4/mmm) and Cl₂ molecules.", "Magnetism: no moments.", "r²SCAN had relaxed the crystal to 29.11 Å³ per atom.", "Band gap (r²SCAN0): 3.67 eV, direct, at Γ. On this structure r²SCAN's gap is 1.73 eV, and direct."]}, "run_times": {"this_calculation": ["r²SCAN single point, 4 runs (10 atoms): from 5 s (16 k-points) to 8 s (5×5×5 k-mesh) on 4 vCPUs (Intel Xeon), summing to 26 s.", "r²SCAN relaxation (10 atoms, 3×3×3 k-mesh, 3 steps): 7 s on 4 vCPUs (Intel Xeon).", "r²SCAN0 relaxation (10 atoms, 16 k-points, 3 steps): 37 s on 16 vCPUs (Intel Xeon).", "r²SCAN single point with band energies, 2 runs (10 atoms, 3×3×3 k-mesh): 6 s (bands at 2 k-points) and 14 s (bands at 20 k-points) on 4 vCPUs (Intel Xeon).", "r²SCAN0 single point (10 atoms, 3×3×3 k-mesh): 7 s on 16 vCPUs (AMD EPYC).", "Together these used 15 vCPU-minutes."]}}